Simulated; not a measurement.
{"formula": "Bi2Mg4O9", "space_group": "P-3c1", "property": "point defect", "of": {"defect": "interstitial Bi"}, "method": {"name": "HSE06 supercell at one k-point, with the atoms held where r²SCAN left them after a search in PBEsol, and corrected for its size", "program": "VASP 6.6.1, with our DFT code for the band gap and the permittivities, and pydefect 0.10.1 for the correction", "known_error": "This sort of defect wasn't checked systematically, but donors' levels deeper than 0.1 eV were 0.3 eV from measured ones on average, and anion vacancies' 0.5 eV."}, "notes": ["Charges from +5 to +1 were calculated, in a supercell of 120 atoms whose images lie 10.6 Å apart. There, at one mean-value k-point, away from Γ, VASP relaxed 20 defect structures with PBEsol, and then, with r²SCAN, the best at each charge that the defect held. A relaxation stops, often at its first step in the second functional, once it is predicted to gain under 4 meV more in the first or 8 meV in the second, and that gain is counted. One that runs out of steps may have up to 50 meV left. The size correction (after Kumagai and Oba) uses a static permittivity of 9.8 to 13.7 by axis.", "A shallow level's depth isn't the hybrid's own, since the model takes its mass and permittivity from the study in r²SCAN. In such a compound of Bi, HSE06's gap may be too wide as well as too narrow, and the levels' depths err with it.", "The remaining notes are on the crystal's structure and ground state.", "The gap in r²SCAN is typically 20 to 30% too narrow, by our tests."], "caution": "Some of these results are doubtful; see the notes after them.", "structure": {"cell": {"a": 5.287, "c": 14.23}, "sites": [["Bi", "4c", 0, 0, 0.1406], ["Mg", "4d", "1/3", "2/3", 0.0166], ["Mg", "4d", "1/3", "2/3", 0.3124], ["O", "6f", 0.2966, 0, 0.25], ["O", "12g", 0.0298, 0.3704, 0.9163]], "relaxed_in": "r²SCAN", "starting_structure": "a calculated one from the Alexandria database"}, "values": {"host_band_gap_eV": 2.85, "stable_charges": [4, 3, 2, 1, 0], "further_charges_may_be_stable": true, "transition_levels": [{"charges": "+4/+3", "above_valence_band_eV": 0.6, "below_conduction_band_eV": 2.25}, {"charges": "+3/+2", "above_valence_band_eV": 1.73, "below_conduction_band_eV": 1.11}, {"charges": "+2/+1", "above_valence_band_eV": 2.42, "below_conduction_band_eV": 0.43}, {"charges": "+1/0", "above_valence_band_eV": 2.81, "below_conduction_band_eV": 0.04, "kind": "shallow donor"}]}, "ground_state": {"method": "r²SCAN", "program": "our DFT code", "energy_above_hull_meV_per_atom": 0, "magnetic_order": "none"}, "notes_on_the_results": {"notes": ["VASP then ran HSE06 on four of the defect's structures and on the perfect cell, with the atoms held. Those are the states that were stable in r²SCAN or might become so, and the hybrid hasn't tested any other charge. The valence-band top is the perfect cell's highest level, moved by r²SCAN's step from its k-point to the true top, and the gap of 2.8 eV is HSE06's by our DFT code. These values leave out spin–orbit coupling, which widens the ground state's gap by 0.04 eV.", "As the Fermi level rises through the gap, the defect's charge goes from +4 to +3, then +2, then +1, then 0. (+4/+3) lies 0.60 eV above the valence-band top and 2.25 eV below the conduction-band bottom. (+3/+2) lies 1.73 eV above the valence-band top and 1.11 eV below the conduction-band bottom. (+2/+1) lies 2.42 eV above the valence-band top and 0.43 eV below the conduction-band bottom. (+1/0) is shallow: no supercell had that charge, and a hydrogen-like model with a calculated band mass of 0.33 free-electron masses binds it by roughly 0.038 eV. No negative state was found to be stable in the gap.", "Counting from the valence-band top, the study from r²SCAN's energies, in the same gap, has (+4/+3) at 0.80 eV; (+3/+2) at 1.77 eV; (+2/+1) at 2.38 eV; (+1/0) shallow, about 0.038 eV from the conduction-band bottom by a hydrogen-like model.", "At a charge of +3, it has 6 O at 2.20 to 2.48 Å, and one Mg atom has moved 3.1 Å away from it. At a charge of +2, with one unpaired electron and 78% of the atoms' spin on three O and one Bi, it has 6 O at 2.22 to 2.47 Å, and one Mg atom has moved 3.1 Å away from it. At a charge of +4, with one unpaired electron and 82% of the atoms' spin on five O and one Bi, it has 6 O at 2.15 to 2.36 Å, and one Mg atom has moved 3.1 Å away from it. At a charge of +1, it has 6 O at 2.18 to 2.55 Å, and one Mg atom has moved 3.1 Å away from it.", "At a charge of +1, HSE06 leaves a force of 0.7 eV/Å, net of any in the perfect cell, on an atom, so that state might gain up to some tenths of an eV by relaxing.", "No run was made at a charge of 0, so a deeper state there isn't ruled out. No run was made at a negative charge, since the search stops where PBEsol shows no level of the defect's own for more electrons, so such a state isn't ruled out. No search was made for a distortion that traps its electron on the host's atoms, and one so light is taken to stay free.", "Each charge's spin was chosen at a k-point that splits degenerate levels, and in PBEsol unless another came close there, so a higher one may be the true one. Only its likeliest places were calculated, so a lower one may have been missed. At a charge of +3, +2, +4 and +1 it has pushed one Mg so far that it may have taken that atom's site, and left that atom as the interstitial. The two may then cost less apart. Only the nearest neighbours are listed, so longer bonds may be left out."]}, "run_times": {"this_property": ["Our DFT code, HSE06 single point with band energies (30 atoms, 36 k-points, bands at 1 k-point): 78 s on 16 vCPUs (AMD EPYC).", "Our DFT code, r²SCAN single point with band energies (30 atoms, 72 k-points, bands at 4 k-points): 20 s on 4 vCPUs (AMD EPYC).", "Our DFT code, r²SCAN DFPT Γ-point phonons, permittivity and Born charges with their ground state (30 atoms, 50 k-points, further k-points of its own for the field's response): 2.0 min on 16 vCPUs (AMD EPYC).", "pydefect, finite-size charge corrections, 29 runs: 2 to 4 s each on 4 vCPUs, summing to 80 s.", "Its runs, timed or not, include those on the perfect crystal, and the semilocal search for the defect's structures."]}}